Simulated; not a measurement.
{"series": "Monolayers with Y as an adatom", "what_changes": "the host", "about": "These values are gathered from the members' own records, and the series may have further members that aren't given here. A pair of members is compared in the methods that have both. The methods disagree on it if two put it in opposite orders, each by more than any stated margin, and it's otherwise too close to tell if one is within that margin. Signs are counted likewise. A percentage is null where the mean size is within the margin. Agreement between methods doesn't show that they're right.", "quantities": [{"quantity": "the neutral defect's formation energy, with every element from its own phase, in eV", "methods_and_checks": ["Plane-wave DFT in our DFT code, of single defects or pairs in free-standing monolayers, in cells of 72 to 252 sites at Γ, with no spin–orbit coupling. Each charge's lowest shape and spin was searched for, and charged cells are corrected to a lone defect. HSE06, r²SCAN+rVV10 and rev-vdW-DF2 are relaxed on their own lattices. The screened hybrid, whose exact exchange follows the sheet's screening, is a single point on HSE06's structure. X_Y is X on a site of Y, v a vacancy, ad an adatom and i an interstitial. The levels missed their lab check, by about 15% of the gap against 12 that were measured on substrates, and ordered those no better than chance. HSE06's type of doping was right in 24 of 26 cases. No formation energy was checked against a measurement."], "members": [{"member": "Y_ad in MoS₂", "note": "At the charge 0 the same atoms were 0.7 eV lower as another defect, in HSE06, which isn't counted.", "HSE06": 1.9, "r²SCAN+rVV10": 1.62, "rev-vdW-DF2": 1.66}, {"member": "Y_ad in WS₂", "note": "At the charge 0 the same atoms were 0.9 eV lower as another defect, in HSE06, which isn't counted.", "HSE06": 2.59, "r²SCAN+rVV10": 2.3, "rev-vdW-DF2": 2.26}, {"member": "Y_ad in MoSe₂", "note": "At the charge 0 the same atoms were 1.2 eV lower as another defect, in HSE06, which isn't counted.", "HSE06": 2.39, "r²SCAN+rVV10": 2.13, "rev-vdW-DF2": 2.15}, {"member": "Y_ad in MoTe₂", "note": "At the charge 0, r²SCAN+rVV10 has another shape or spin than HSE06, and rev-vdW-DF2 starts from that.", "HSE06": 2.35, "r²SCAN+rVV10": 2.28, "rev-vdW-DF2": 2.33}, {"member": "Y_ad in h-BN", "note": "At the charge 0, r²SCAN+rVV10 has another shape or spin than HSE06, and rev-vdW-DF2 starts from that.", "HSE06": 3.82, "r²SCAN+rVV10": 3.64, "rev-vdW-DF2": 3.68}, {"member": "Y_ad in InSe", "note": "In HSE06 the neutral adatom has moved one of the sheet's atoms 1.2 Å off its site, so this isn't a plain adatom's value. At the charge 0 the same atoms were 0.1 eV lower as another defect, in HSE06, which isn't counted.", "HSE06": 0.77, "r²SCAN+rVV10": 0.78, "rev-vdW-DF2": 0.65}, {"member": "Y_ad in HfSe₂", "note": "The defect overlaps its images, so this value depends on the cell's size. In r²SCAN+rVV10 it moves by +0.44 eV from Γ to the zone's boundary. In rev-vdW-DF2 and r²SCAN+rVV10 in VASP a carrier spreads over the cell, unlike in HSE06.", "HSE06": 0.0, "rev-vdW-DF2": -0.46}, {"member": "Y_ad in ZrSe₂", "note": "The defect overlaps its images, so this value depends on the cell's size. In r²SCAN+rVV10 it moves by +0.45 eV from Γ to the zone's boundary. In r²SCAN+rVV10 and rev-vdW-DF2 a carrier spreads over the cell, unlike in HSE06.", "HSE06": -0.68, "r²SCAN+rVV10": -0.93, "rev-vdW-DF2": -1.15}, {"member": "Y_ad in PtSe₂", "note": "The defect overlaps its images, so this value depends on the cell's size. In r²SCAN+rVV10 it moves by +0.13 eV from Γ to the zone's boundary. In HSE06 the neutral adatom has moved one of the sheet's atoms 1.9 Å off its site, so this isn't a plain adatom's value. At the charge 0 the same atoms were 1.2 eV lower as another defect, in HSE06, which isn't counted.", "HSE06": -0.63, "r²SCAN+rVV10": -0.67, "rev-vdW-DF2": -0.62}, {"member": "Y_ad in PtS₂", "note": "At the charge 0 the same atoms were 1.3 eV lower as another defect, in HSE06, which isn't counted.", "HSE06": -0.73, "r²SCAN+rVV10": -0.67, "rev-vdW-DF2": -0.55}, {"member": "Y_ad in SnS₂", "note": "A carrier spreads over the cell, so this value depends on the cell's size. In r²SCAN+rVV10 it moves by +0.21 eV from Γ to the zone's boundary.", "HSE06": -1.63, "r²SCAN+rVV10": -1.75, "rev-vdW-DF2": -2.05}, {"member": "Y_ad in SnSe₂", "note": "A carrier spreads over the cell, so this value depends on the cell's size. In r²SCAN+rVV10 it moves by +0.23 eV from Γ to the zone's boundary.", "HSE06": -2.05, "r²SCAN+rVV10": -2.1, "rev-vdW-DF2": -2.3}, {"member": "Y_ad in PdSe₂", "note": "In HSE06 the neutral adatom has moved one of the sheet's atoms 1.3 Å off its site, so this isn't a plain adatom's value. At the charge 0, r²SCAN+rVV10 has another shape or spin than HSE06, and rev-vdW-DF2 starts from that. The defect bends or strains the whole cell, so its energies depend on the cell's size, and a substrate would change them.", "HSE06": -1.52, "r²SCAN+rVV10": -1.76, "rev-vdW-DF2": -1.53}, {"member": "Y_ad in GaS", "note": "At the charge 0, r²SCAN+rVV10 has another shape or spin than HSE06, and rev-vdW-DF2 starts from that. At the charge 0 the same atoms were 0.8 eV lower as another defect, in HSE06, which isn't counted.", "HSE06": 1.42, "r²SCAN+rVV10": 1.45, "rev-vdW-DF2": 1.25}, {"member": "Y_ad in SnSe", "note": "In HSE06 the neutral adatom has moved one of the sheet's atoms 1.4 Å off its site, so this isn't a plain adatom's value. At the charge 0 the same atoms were 2.4 eV lower as another defect, in HSE06, which isn't counted. The defect bends or strains the whole cell, so its energies depend on the cell's size, and a substrate would change them.", "HSE06": 0.77, "r²SCAN+rVV10": 0.87}, {"member": "Y_ad in GeSe", "note": "In HSE06 the neutral adatom has moved one of the sheet's atoms 1.4 Å off its site, so this isn't a plain adatom's value. At the charge 0 the same atoms were 2.2 eV lower as another defect, in HSE06, which isn't counted.", "HSE06": 0.81, "r²SCAN+rVV10": 0.77, "rev-vdW-DF2": 1.22}, {"member": "Y_ad in arsenene", "note": "The defect overlaps its images, so this value depends on the cell's size. In r²SCAN+rVV10 it moves by +0.15 eV from Γ to the zone's boundary. In HSE06 the neutral adatom has moved one of the sheet's atoms 1.4 Å off its site, so this isn't a plain adatom's value. At the charge 0 the same atoms were 0.2 eV lower as another defect, in HSE06, which isn't counted. The defect bends or strains the whole cell, so its energies depend on the cell's size, and a substrate would change them.", "HSE06": 0.68, "r²SCAN+rVV10": 0.75, "rev-vdW-DF2": 0.84}]}, {"quantity": "the (+1/0) level, in eV above the middle of each method's own gap"}, {"quantity": "the (0/-1) level, in eV above the middle of each method's own gap"}]}